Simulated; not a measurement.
{"material": "amorphous Sb₂₄Te₃₉Se₃₇", "nominal_atomic_percent": {"Sb": 24.0, "Se": 37.0, "Te": 39.0}, "how_its_cells_were_made": "A learned potential (a NEP) cooled 6 melts of about 100 atoms (starting temperature 1200 K) at 0.7 K/ps, under 0.3 GPa, and another, PET-MAD, annealed them. VASP, in r²SCAN+rVV10 without spin, then relaxed each glass's atoms and volume at 0 K. The melts were cooled under a load, which was chosen to bring six trial glasses near their measured densities. So fast a quench leaves more disorder than a real glass has, and the composition may really crystallise or unmix.", "cell": "Number 3 of 6. One cell's values scatter about the glass's.", "atoms_in_the_cell": {"Sb": 24, "Se": 37, "Te": 39}, "structure": {"method": "A learned potential's quench, last relaxed in r²SCAN+rVV10 by our DFT code.", "cubic_cell_side_angstrom": 14.896, "positions_angstrom": {"Sb": [[13.73, 2.71, 6.34], [4.45, 5.6, 13.01], [10.82, 3.37, 3.61], [12.57, 13.82, 7.87], [9.92, 13.87, 3.92], [4.16, 1.88, 11.79], [0.53, 8.87, 5.29], [4.58, 13.26, 13.76], [7.19, 14.88, 10.08], [13.97, 8.31, 1.33], [9.71, 7.92, 9.99], [0.91, 4.02, 12.34], [14.58, 10.52, 10.54], [1.74, 10.93, 14.84], [7.27, 8.26, 6.92], [12.37, 9.3, 7.55], [2.94, 4.99, 9.15], [12.93, 1.91, 10.66], [8.53, 6.71, 13.63], [9.75, 1.53, 7.67], [7.94, 3.28, 12.38], [10.36, 5.43, 6.81], [1.37, 13.66, 10.9], [12.5, 10.93, 3.91]], "Se": [[4.65, 0.36, 9.62], [2.07, 6.28, 11.26], [11.9, 0.49, 5.8], [12.27, 13.47, 2.27], [6.84, 4.77, 14.41], [11.95, 7.06, 8.87], [12.98, 8.31, 4.51], [10.57, 14.58, 9.38], [14.72, 1.26, 12.62], [12.61, 4.73, 4.98], [6.91, 7.66, 11.75], [14.17, 11.7, 5.73], [7.89, 2.49, 9.31], [5.45, 4.11, 11.0], [6.69, 12.13, 11.25], [9.96, 5.49, 11.89], [0.34, 10.43, 2.22], [2.94, 11.87, 12.19], [3.3, 3.65, 14.14], [12.15, 10.84, 9.68], [13.86, 4.31, 10.47], [9.03, 9.77, 8.12], [7.05, 0.77, 12.63], [11.33, 3.45, 8.43], [10.32, 11.74, 5.35], [0.97, 12.05, 8.86], [14.19, 12.63, 12.05], [11.18, 9.93, 1.32], [14.39, 0.64, 8.86], [4.22, 11.5, 0.73], [14.35, 8.65, 13.66], [0.01, 8.68, 7.85], [2.9, 0.19, 14.65], [0.1, 2.06, 4.13], [8.9, 3.69, 5.35], [2.96, 8.11, 0.18], [2.01, 2.47, 10.42]], "Te": [[5.49, 10.51, 5.02], [3.87, 1.89, 3.44], [5.33, 8.05, 1.61], [3.35, 11.03, 6.75], [8.29, 10.37, 14.29], [1.39, 6.56, 1.49], [0.43, 5.13, 7.5], [5.21, 2.78, 7.35], [13.03, 4.67, 13.82], [8.03, 6.0, 8.64], [2.83, 2.19, 6.01], [7.82, 13.59, 0.26], [3.19, 13.84, 6.47], [7.84, 6.63, 2.83], [1.35, 6.06, 5.07], [10.65, 0.5, 13.2], [7.29, 12.75, 7.08], [1.06, 13.7, 0.84], [10.55, 5.69, 1.97], [13.39, 4.77, 1.64], [4.23, 8.12, 4.13], [9.03, 11.31, 11.74], [5.17, 11.23, 9.11], [13.09, 0.41, 14.47], [2.29, 13.55, 3.73], [7.67, 1.22, 1.58], [7.5, 0.17, 5.63], [9.71, 2.57, 14.76], [12.08, 11.98, 0.22], [9.21, 7.94, 4.84], [14.67, 14.31, 4.67], [7.87, 12.23, 2.67], [5.86, 9.38, 13.35], [3.93, 7.51, 8.08], [5.71, 4.07, 3.37], [5.32, 5.18, 5.91], [5.72, 14.43, 3.46], [3.63, 9.2, 10.31], [12.24, 7.21, 13.04]]}}, "density": {"method": "The volume that VASP's r²SCAN+rVV10 gave after the learned potential's quench.", "known_error": "It was about 4% under the measured density in 32 chalcogenide glasses and films.", "g_per_cm3": 5.44}, "thermal_conductivity": {"method": "Calculated by the harmonic theory of Allen and Feldman, in r²SCAN+rVV10 without spin, by our plane-wave PAW DFT code. That relaxed the cell's atoms again at its volume, to 0.003 eV/Å, and found its force constants by perturbation theory, at 300 eV and Γ. They were interpolated to 4×4×4 wavevectors. The long-ranged forces of the Born charges are left out in this cell, where the filled and empty levels at that k-point, which may be a defect's, lie within 0.5 eV, and the levels there are smeared by 0.05 eV. A mode's diffusivity sums its couplings to the others by the heat flux, and we gave that sum's delta function a Gaussian's standard deviation of 0.3 meV, which is four spacings of the lower half of the modes. The modes have Bose–Einstein statistics, and the structure is frozen at every temperature. Anharmonicity, the long free paths of sound waves, any electrons' heat and a film's interfaces are left out.", "known_error": "It usually reads low, and it failed its check on changes. For about 35 chalcogenide glasses and films at room temperature, it gave a median of about 0.75 of the measured value, and 0.6 to 1.15 for eight in ten. Most bulk selenides read about 0.7, as did Ge₂Sb₂Te₅, the best-measured film, while one laboratory's films and two Te-rich glasses mostly read high. It followed the changes among bulk Ge–Ga–Se glasses, but among like tellurides it did worse than assuming none. Other temperatures are unchecked, and many such glasses soften or crystallise below 600 K.", "at_300_k_w_per_m_k": 0.15, "along_x_y_and_z_at_300_k_w_per_m_k": [0.161, 0.151, 0.139], "by_temperature_w_per_m_k": {"100 K": 0.139, "150 K": 0.146, "200 K": 0.148, "250 K": 0.15, "300 K": 0.15, "400 K": 0.151, "500 K": 0.151, "600 K": 0.152}}, "run_times": ["r²SCAN+rVV10 relaxation, perturbation theory and Allen–Feldman sums in our DFT code (100 atoms): 2,926 s on 16 vCPUs (AMD EPYC)."]}